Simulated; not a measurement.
{"formula": "Ca3AuGa2", "space_group": "Cmmm", "property": "optical response and colour of a metal", "method": {"name": "r²SCAN", "program": "dft", "known_error": "In our tests on 21 metals, its reflectance near 633 nm missed the measured one by 4 percentage points in the median, but by 19 to 28 in copper, TiN and AuAl₂, and in an earlier test by 38 in VN."}, "notes": ["The spectrum is that of independent particles, without local fields or spin–orbit coupling. The free electrons' damping isn't calculated, but taken as 0.1 eV. The transitions between bands are smeared by 0.1 eV, and their lifetimes, which would smooth peaks and dips, are left out.", "A reflectance is a flat surface's at normal incidence, and the colour is that of its mirror reflection in daylight. They and ε are means over polarisations. The film is free-standing and has that mean ε, and the sunlight is AM1.5G. The sphere is far smaller than the wavelength, and a value for a range is a mean over photon energy.", "The lowest plasmon is taken as the first energy at which ε₁ rises through zero with an ε₂ under 2, or under 5 if that zero is sharp. The strongest peak of energy loss can lie far higher. Over 8 eV ε₁ often grazes zero, so the plasmon can be many eV wide, and another zero could have counted. Its energy hasn't been tested against measurement."], "values": {"unscreened_plasma_energy_of_free_electrons_eV": 5.7, "least_unscreened_plasma_energy_over_polarisations_eV": 5.33, "polarisation_of_plasmon_and_onset": "along c", "lowest_plasmon_eV": 11.4, "interband_onset_eV": null, "reflectance_percent": {"450 nm": 49, "550 nm": 64, "633 nm": 68, "650 nm": 69}, "permittivity_at_633_nm": {"ε1": -9.7, "ε2": 10}, "interband_ε2": {"0.5 eV": 34, "0.75 eV": 38, "1 eV": 26, "1.25 eV": 20, "1.5 eV": 13, "2 eV": 9.4, "3 eV": 6.4, "5 eV": 4.2}, "plasmonic_quality_−ε1/ε2_at_633_nm": 0.97, "colour_CIELAB": {"L*": 84, "a*": -1, "b*": 12, "C*": 12}, "sunlight_absorbed_by_an_opaque_piece_percent": 30, "daylight_through_a_10_nm_film_percent": 42, "width_of_hyperbolic_range_eV": 0.0, "absorption_of_a_small_sphere_in_water_um2_per_um3": {"400 to 700 nm": 33, "700 to 1350 nm": 4.5}, "mean_interband_ε2_from_800_to_2500_nm": 26}, "structure": {"cell": {"a": 5.112, "b": 15.49, "c": 3.642}, "sites": [["Ca", "2a", 0, 0, 0], ["Ca", "4i", 0, 0.3391, 0], ["Au", "2c", 0.5, 0, 0.5], ["Ga", "4j", 0, 0.1756, 0.5]], "relaxed_in": "r²SCAN", "starting_structure": "a calculated one from the Alexandria database"}, "ground_state": {"method": "r²SCAN", "program": "dft", "energy_above_hull_meV_per_atom": 51, "magnetic_order": "none"}, "notes_on_the_results": {"notes": ["The free electrons' plasma energy is 5.70 eV (5.5 along a, 5.3 along b and 6.2 along c). The plasmon is given for light polarised along c, where the crystal conducts best. With the transitions between bands, the lowest plasmon lies at 11.40 eV, where that polarisation's ε₁ rises through zero and ε₂, with the free electrons' part, is 0.40.", "Up to 8 eV, the mean ε₂ of the transitions between bands has a local peak of 3.3 at 7.3 eV. For light polarised along c, the ε₂ of the transitions between bands is already over 1 at 0.3 eV, the lowest energy that is looked at, so no onset is given. A clear window, in which it stays under 1 just above the plasmon, is looked for only where the plasmon lies under 5 eV.", "At 633 nm, depending on the polarisation, it reflects 67% along a, 67% along b and 70% along c, a contrast of 3 points.", "The absorption of a small sphere of it in water has no strong, clear peak between 0.5 and 5 eV, but rises to 96 μm² per μm³ by 5 eV. The sphere's plasmon needs ε₁ near −3.5 and a small ε₂.", "From 7.03 eV to 7.17 eV, ε₁ is negative for one polarisation and positive for another. But to count as hyperbolic it has to be larger in size than ε₂ in both, and no such range is 0.05 eV wide. Within that stretch it comes nearest at 7.08 eV, where ε is −0.44 + 3.0i along a, 0.07 + 2.8i along b and −0.64 + 3.4i along c."]}, "run_times": {"this_property": ["r²SCAN single point with independent-particle optics (6 atoms, 384 k-points, 192-point k-mesh for the optics, 95 bands, k·p interpolation between the k-points): 46 s on 4 vCPUs (AMD EPYC)."]}}